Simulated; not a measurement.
{"formula": "PtC4N2H16Cl6", "space_group": "Immm", "property": "orbital make-up of the electronic states", "method": {"name": "r²SCAN+rVV10, with Löwdin's projections of the states", "program": "our DFT code", "known_error": "In our tests on 61 crystals, our DFT code and VASP agreed within 0.05 eV on a centre and 1 point on a share nine times in ten, but another choice of orbitals often changes a share by 10 to 60% of itself, and typically moves a centre by 0.1 eV, or by 0.3 for an early metal's d and 0.7 for a metal's p."}, "notes": ["Our DFT code projects the states on free atoms' orbitals, made orthogonal by Löwdin's method, and our own script averages over energy, so counts and shares are approximate.", "A shell's centre is the mean energy of the middle 80% of its filled states, over all its element's atoms, and its marks are the means around their 10% and 90% points. Its count includes its share of the bonds, so a formally empty shell has one too.", "Energies are from the valence-band top, and states are counted down to −12 eV. A shell may have gaps between its marks, so its centre is a mean and needn't be a level. Weight in a distant band can pull a mark far out, and the centre too.", "The shares of the highest filled and the lowest empty state are means over any states that are degenerate with them. Those within 0.3 eV can differ, since a flatter band nearby can outweigh that state.", "The rest of the states lies in shells that aren't named, such as most elements' outer s, or in no orbital, as between the atoms. Most metals' empty p shells aren't projected on, so their neighbours' counts and shares take in part of that weight.", "These states are calculated without spin–orbit coupling, which would split Pt 5d.", "The remaining notes are on the crystal's structure and ground state.", "In a crystal of molecules, the gap in r²SCAN+rVV10 was typically 35 to 45% narrower than by G₀W₀ in our tests.", "With spin–orbit coupling a gap in r²SCAN+rVV10 is usually too narrow, so it needn't be nearer the real one than the gap without."], "caution": "Some of these results are doubtful; see the notes after them.", "structure": {"cell": {"a": 6.924, "b": 9.946, "c": 11.095}, "sites": [["N", "4i", 0, 0, 0.2072], ["H", "8l", 0, 0.2111, 0.2209], ["H", "8m", 0.1179, 0, 0.1511], ["H", "16o", 0.1289, 0.1255, 0.3364], ["Pt", "2b", 0, 0.5, 0.5], ["C", "8l", 0, 0.1245, 0.2806], ["Cl", "4j", 0.5, 0, 0.2109], ["Cl", "8n", 0.2597, 0.1644, 0]], "relaxed_in": "r²SCAN+rVV10", "starting_structure": "a calculated one from the Materials Project"}, "values": {"filled_shells": {"N 2p": {"electrons_per_atom": 3.5, "centre_eV": -6.9, "lower_mark_eV": -10.1, "upper_mark_eV": -3.4}, "H 1s": {"electrons_per_atom": 0.6, "centre_eV": -5.08, "lower_mark_eV": -10.4, "upper_mark_eV": -3.3}, "Pt 5d": {"electrons_per_atom": 8.0, "centre_eV": -3.14, "lower_mark_eV": -4.7, "upper_mark_eV": -0.1}, "C 2p": {"electrons_per_atom": 3.2, "centre_eV": -4.35, "lower_mark_eV": -7.2, "upper_mark_eV": -3.2}, "Cl 3p": {"electrons_per_atom": 5.4, "centre_eV": -1.45, "lower_mark_eV": -4.2, "upper_mark_eV": -0.2}}, "shares_within_0.3_eV_of_the_valence_band_top_percent": {"Cl 3p": 67, "Pt 5d": 30, "N 2p": 1, "C 2p": 1, "the rest": 1}, "shares_within_0.3_eV_of_the_conduction_band_bottom_percent": {"Cl 3p": 55, "Pt 5d": 39, "the rest": 6}, "shares_of_the_highest_filled_state_percent": {"Cl 3p": 62, "Pt 5d": 35, "N 2p": 1, "the rest": 1}, "shares_of_the_lowest_empty_state_percent": {"Cl 3p": 53, "Pt 5d": 39, "C 2p": 1, "H 1s": 1, "the rest": 7}}, "ground_state": {"method": "r²SCAN+rVV10", "program": "our DFT code", "energy_above_hull_meV_per_atom": 74, "magnetic_order": "none"}, "notes_on_the_results": {"notes": ["What a shell has below the lowest energy that is counted, as in the 2s bands of N, O and F, is left out, so its count can be short. That limit may run through a band here, so the marks and centres of N 2p and H 1s may depend on it."]}, "run_times": {"this_property": ["Our DFT code, r²SCAN+rVV10 single point with density of states (29 atoms, 5×5×5 k-mesh, 10×10×10 k-mesh for the density of states): 28 s on 16 vCPUs (AMD EPYC)."]}}